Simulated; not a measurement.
{"formula": "CaMgS2", "space_group": "R-3m", "property": "Bader charges", "method": {"name": "r²SCAN, with Bader's analysis of the density", "program": "our DFT code", "known_error": "In our tests on over 100 crystals, our DFT code's and VASP's mean charges of an element differed by 0.01 e in the median, and by about 0.3 e at most, in perchlorates, where our DFT code's match a calculation with all the electrons."}, "notes": ["A Bader charge is not an oxidation state: in a salt it's usually smaller, and in an alloy it also counts how the atoms share the space.", "Our own script averages the atoms' charges, and gives any maximum of the density on a bond between two like atoms of a non-metal or metalloid to those atoms.", "The remaining notes are on the crystal's structure and ground state.", "The gap in r²SCAN is typically 20 to 30% too narrow, by our tests."], "values": {"mean_charges_e": {"Ca": 1.5, "Mg": 1.71, "S": -1.61}, "mean_basin_volumes_Å3": {"Ca": 12.8, "Mg": 5.9, "S": 31.1}}, "structure": {"cell": {"a": 3.855, "c": 18.884}, "sites": [["Ca", "3a", 0, 0, 0], ["Mg", "3b", 0, 0, 0.5], ["S", "6c", 0, 0, 0.2431]], "relaxed_in": "r²SCAN", "starting_structure": "a calculated one from the Materials Project"}, "ground_state": {"method": "r²SCAN", "program": "our DFT code", "energy_above_hull_meV_per_atom": 28, "magnetic_order": "none"}, "run_times": {"this_property": ["Our DFT code, r²SCAN single point with Bader charges (4 atoms, 500 k-points): 4 s on 4 vCPUs (AMD EPYC)."]}}